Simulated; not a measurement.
{"formula": "NbCrPt2", "space_group": "P4/mmm", "property": "optical response and colour of a metal", "method": {"name": "r²SCAN", "program": "dft", "known_error": "In our tests on 21 metals, its reflectance near 633 nm missed the measured one by 4 percentage points in the median, but by 19 to 28 in copper, TiN and AuAl₂, and in an earlier test by 38 in VN."}, "notes": ["The spectrum is that of independent particles, without local fields or spin–orbit coupling. The free electrons' damping isn't calculated, but taken as 0.1 eV. The transitions between bands are smeared by 0.1 eV, and their lifetimes, which would smooth peaks and dips, are left out.", "A reflectance is a flat surface's at normal incidence, and the colour is that of its mirror reflection in daylight. They and ε are means over polarisations. The film is free-standing and has that mean ε, and the sunlight is AM1.5G. The sphere is far smaller than the wavelength, and a value for a range is a mean over photon energy. The dip is the lowest clear local minimum from 390 to 750 nm, and its place is only rough.", "These are the figures of the magnetic order that is given, and can change much with that order. The plasma energy and colour can be far off if the moments are false.", "The lowest plasmon is taken as the first energy at which ε₁ rises through zero with an ε₂ under 2, or under 5 if that zero is sharp. The strongest peak of energy loss can lie far higher. Over 8 eV ε₁ often grazes zero, so the plasmon can be many eV wide, and another zero could have counted. Its energy hasn't been tested against measurement.", "The remaining notes are on the crystal's structure and ground state.", "r²SCAN puts the magnetic metals Cr, Fe and Co too low in energy beside many of their compounds, so one that has been made can seem unstable, most of all where that element is among its competing phases.", "r²SCAN can give a metal moments that are too large, or that the real one lacks, and can choose the wrong order."], "structure": {"cell": {"a": 3.91, "c": 3.981}, "sites": [["Nb", "1a", 0, 0, 0], ["Cr", "1c", 0.5, 0.5, 0], ["Pt", "2e", 0, 0.5, 0.5]], "relaxed_in": "r²SCAN", "starting_structure": "a calculated one from the Alexandria database"}, "values": {"unscreened_plasma_energy_of_free_electrons_eV": 5.07, "least_unscreened_plasma_energy_over_polarisations_eV": 4.57, "polarisation_of_plasmon_and_onset": "along c", "lowest_plasmon_eV": 13.29, "interband_onset_eV": null, "reflectance_percent": {"450 nm": 57, "550 nm": 58, "633 nm": 56, "650 nm": 55}, "permittivity_at_633_nm": {"ε1": 11, "ε2": 30}, "dip_in_reflectance": {"wavelength_nm": 720, "reflectance_percent": 53}, "interband_ε2": {"0.5 eV": 32, "0.75 eV": 31, "1 eV": 34, "1.25 eV": 37, "1.5 eV": 28, "2 eV": 31, "3 eV": 29, "5 eV": 9.6}, "colour_CIELAB": {"L*": 81, "a*": -1, "b*": 0, "C*": 1}, "sunlight_absorbed_by_an_opaque_piece_percent": 40, "daylight_through_a_10_nm_film_percent": 13, "width_of_hyperbolic_range_eV": 0.0, "absorption_of_a_small_sphere_in_water_um2_per_um3": {"400 to 700 nm": 8.5, "700 to 1350 nm": 4.4}, "mean_interband_ε2_from_800_to_2500_nm": 33}, "ground_state": {"method": "r²SCAN", "program": "dft", "energy_above_hull_meV_per_atom": 81, "magnetic_order": "ferrimagnetic"}, "notes_on_the_results": {"notes": ["The free electrons' plasma energy is 5.07 eV (4.6 across c and 6.0 along c). The plasmon is given for light polarised along c, where the crystal conducts best. That polarisation's ε₁ first rises through zero at 1.47 eV, but with an ε₂ of 17 that is too damped to count as a plasmon. The lowest zero that is sharp, or has little loss, is the plasmon at 13.29 eV.", "Up to 8 eV, the mean ε₂ of the transitions between bands has local peaks of 39 at 1.2 eV and 32 at 2.2 eV. For light polarised along c, the ε₂ of the transitions between bands is already over 1 at 0.3 eV, the lowest energy that is looked at, so no onset is given. A clear window, in which it stays under 1 just above the plasmon, is looked for only where the plasmon lies under 5 eV.", "At 633 nm, depending on the polarisation, it reflects 57% across c and 54% along c, a contrast of 3 points.", "The absorption of a small sphere of it in water has no strong, clear peak between 0.5 and 5 eV, but rises to 53 μm² per μm³ by 5 eV. The sphere's plasmon needs ε₁ near −3.5 and a small ε₂.", "From 0.71 eV to 1.47 eV, ε₁ is negative for one polarisation and positive for another, and that is the widest of several such stretches. But to count as hyperbolic it has to be larger in size than ε₂ in both, and no such range is 0.05 eV wide. Within that stretch it comes nearest at 0.97 eV, where ε is 21 + 38i across c and −16 + 29i along c."]}, "run_times": {"this_property": ["r²SCAN single point with independent-particle optics (4 atoms, 3,528 k-points, 1,764-point k-mesh for the optics, 73 bands, k·p interpolation between the k-points, spin-polarised): 98 s on 4 vCPUs (AMD EPYC)."]}}